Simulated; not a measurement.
{"formula": "NbAl", "space_group": "P4/mmm", "property": "electric field gradients and quadrupole couplings", "method": {"name": "r²SCAN", "program": "dft", "known_error": "In our tests on 74 crystals, 83 quadrupole couplings of various elements lay typically 10% from the measured ones, and within 25% four times in five, though small ones can be far off."}, "notes": ["The gradients are for atoms at rest. Vzz is the tensor's principal value of largest size. A coupling is the size of eQVzz/h, for the isotope's tabulated quadrupole moment Q (Stone, IAEA, INDC(NDS)-0833, 2021)."], "caution": "Some of these results are doubtful; see the notes after them.", "structure": {"cell": {"a": 2.826, "c": 4.182}, "sites": [["Nb", "1a", 0, 0, 0], ["Al", "1d", 0.5, 0.5, 0.5]], "relaxed_in": "r²SCAN", "starting_structure": "a calculated one from the Alexandria database"}, "values": {"sites": {"Nb": {"Vzz_1e21_V_per_m2": 5.74, "asymmetry": 0.0, "isotope": "93Nb", "quadrupole_coupling_size_MHz": 44.4, "highest_NQR_line_MHz": 7.4}, "Al": {"Vzz_1e21_V_per_m2": -2.65, "asymmetry": 0.0, "Vzz_axis": "along c", "isotope": "27Al", "quadrupole_coupling_size_MHz": 9.39, "highest_NQR_line_MHz": 2.82}}}, "ground_state": {"method": "r²SCAN", "program": "dft", "energy_above_hull_meV_per_atom": 54, "magnetic_order": "none"}, "notes_on_the_results": {"notes": ["By Löwdin's projections, Al's p orbital along the axis of Vzz holds 0.88 electrons, and the two across it 0.70 each on average. These counts move charge from anions to cations, so they compare only between sites with like neighbours, and to about 0.03 electron. In our tests an imbalance of under 0.2 electron followed the gradient poorly.", "At Nb, a coarser mesh of k-points may change the gradient by up to a quarter, or by 0.04 × 10²¹ V/m² where it is small."]}, "run_times": {"this_property": ["r²SCAN single point with electric field gradients, 2 runs (2 atoms): 9 s (11,466 k-points) and 20 s (29,792 k-points) on 4 vCPUs (Intel Xeon).", "r²SCAN single point (2 atoms, 6,358 k-points): 7 s on 4 vCPUs (Intel Xeon).", "Together these used 2.4 vCPU-minutes."]}}